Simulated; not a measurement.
{"material": "amorphous Sb₁₇Se₈₃", "nominal_atomic_percent": {"Sb": 17.0, "Se": 83.0}, "how_its_cells_were_made": "A learned potential (a NEP) made 4 melts of about 100 atoms. Molecular dynamics on the forces of r²SCAN+rVV10, by our DFT code at Γ and a low cutoff, cooled them from 1200 to 300 K at 14 K/ps, under 0.3 GPa. The same functional and build, without spin, then relaxed each glass's atoms and volume at 0 K. The load was chosen to bring six trial glasses near their measured densities when a learned potential cooled them. So fast a quench leaves more disorder than a real glass has, and keeps some of its melt's bonds. The composition may really crystallise or unmix.", "cell": "Number 1 of 4. One cell's values scatter about the glass's.", "atoms_in_the_cell": {"Sb": 18, "Se": 86}, "structure": {"method": "A quench on DFT's forces, last relaxed in r²SCAN+rVV10 by our DFT code.", "cubic_cell_side_angstrom": 14.782, "positions_angstrom": {"Sb": [[8.21, 4.59, 8.76], [7.78, 4.79, 2.01], [10.85, 2.52, 10.55], [1.16, 11.83, 12.69], [13.63, 3.5, 3.85], [1.16, 4.62, 1.27], [11.99, 11.14, 1.18], [7.48, 8.18, 9.77], [10.19, 14.3, 2.32], [13.31, 1.45, 7.42], [4.37, 10.41, 14.55], [9.72, 10.79, 8.43], [6.61, 2.04, 12.5], [9.54, 14.43, 7.78], [14.06, 3.06, 13.16], [8.47, 7.91, 5.99], [8.71, 13.5, 11.54], [1.12, 11.49, 8.88]], "Se": [[7.37, 10.04, 3.83], [11.2, 7.78, 0.19], [13.99, 5.27, 11.81], [8.69, 2.21, 14.07], [13.37, 8.2, 13.91], [1.97, 8.22, 5.67], [4.02, 0.52, 2.8], [14.77, 1.36, 11.09], [12.88, 7.34, 3.55], [8.58, 1.35, 10.11], [5.36, 1.08, 7.19], [4.99, 2.3, 3.84], [11.14, 6.07, 4.43], [4.58, 5.9, 13.57], [8.8, 4.53, 14.38], [10.0, 12.2, 6.35], [12.05, 9.09, 7.02], [11.94, 0.45, 5.37], [6.54, 12.04, 2.78], [6.65, 11.51, 0.51], [2.34, 12.93, 10.64], [12.88, 13.58, 13.12], [1.91, 3.52, 13.54], [2.65, 7.1, 14.24], [0.03, 5.88, 3.86], [3.11, 0.87, 6.35], [11.67, 14.06, 9.33], [3.38, 4.71, 7.61], [4.07, 5.83, 3.3], [10.99, 8.63, 11.44], [10.35, 5.08, 2.35], [13.67, 5.2, 0.29], [7.81, 11.03, 12.26], [6.3, 5.88, 9.91], [2.89, 12.57, 14.45], [1.4, 7.69, 12.34], [3.42, 6.77, 8.71], [4.36, 2.55, 10.37], [0.21, 11.77, 3.35], [12.79, 9.89, 12.42], [2.95, 10.51, 5.67], [12.9, 8.18, 9.01], [6.39, 7.36, 13.95], [0.26, 10.01, 1.7], [6.55, 14.25, 12.75], [2.45, 3.16, 9.14], [10.61, 2.27, 4.54], [11.37, 0.55, 13.5], [3.96, 10.06, 2.34], [7.89, 12.8, 9.09], [0.15, 0.02, 13.0], [5.03, 0.48, 9.41], [13.61, 10.37, 5.66], [0.08, 3.0, 6.08], [3.47, 10.89, 7.87], [9.66, 4.78, 10.9], [5.11, 2.15, 14.73], [2.05, 8.7, 2.45], [7.91, 0.78, 2.08], [0.47, 2.28, 2.26], [11.45, 11.84, 10.09], [3.0, 1.44, 14.08], [9.64, 6.63, 7.92], [11.75, 1.16, 0.94], [3.2, 3.86, 4.21], [0.61, 13.31, 7.09], [6.86, 7.22, 1.47], [9.92, 12.52, 0.47], [13.21, 12.48, 6.67], [1.44, 7.77, 7.86], [11.08, 10.23, 3.47], [5.59, 11.14, 11.37], [4.93, 6.88, 5.21], [13.52, 13.14, 2.12], [9.13, 9.26, 2.52], [8.43, 2.12, 5.42], [12.62, 5.82, 8.54], [6.61, 9.02, 7.44], [3.2, 14.03, 4.75], [2.27, 9.73, 11.57], [11.27, 3.0, 8.0], [14.54, 4.93, 9.51], [7.53, 0.2, 4.33], [5.28, 8.83, 10.99], [9.73, 8.87, 13.46], [7.1, 5.82, 5.21]]}}, "density": {"method": "The volume that r²SCAN+rVV10 gave in our DFT code, after its own quench.", "known_error": "It wasn't checked against measurements of glasses with Sb or Te.", "g_per_cm3": 4.62}, "thermal_conductivity": {"method": "Calculated by the harmonic theory of Allen and Feldman, in r²SCAN+rVV10 without spin, by our plane-wave PAW DFT code. That relaxed the cell's atoms again at its volume, to 0.003 eV/Å, and found its force constants by perturbation theory, at 300 eV and Γ. They were interpolated to 4×4×4 wavevectors, with the long-ranged forces of the Born charges. A mode's diffusivity sums its couplings to the others by the heat flux, and we gave that sum's delta function a Gaussian's standard deviation of 0.32 meV, which is four spacings of the lower half of the modes. The modes have Bose–Einstein statistics, and the structure is frozen at every temperature. Anharmonicity, the long free paths of sound waves, any electrons' heat and a film's interfaces are left out.", "known_error": "It usually reads low, and it failed its check on changes. For about 35 chalcogenide glasses and films at room temperature, it gave a median of about 0.75 of the measured value, and 0.6 to 1.15 for eight in ten. Most bulk selenides read about 0.7, as did Ge₂Sb₂Te₅, the best-measured film, while one laboratory's films and two Te-rich glasses mostly read high. It followed the changes among bulk Ge–Ga–Se glasses, but among like tellurides it did worse than assuming none. Other temperatures are unchecked, and many such glasses soften or crystallise below 600 K. Those checks were on cells that learned potentials had cooled, and none has tested cells that DFT cooled.", "at_300_k_w_per_m_k": 0.128, "along_x_y_and_z_at_300_k_w_per_m_k": [0.13, 0.127, 0.127], "by_temperature_w_per_m_k": {"100 K": 0.119, "150 K": 0.124, "200 K": 0.126, "250 K": 0.128, "300 K": 0.128, "400 K": 0.129, "500 K": 0.129, "600 K": 0.129}}, "dielectric_response": {"method": "Perturbation theory in r²SCAN+rVV10 by our DFT code, on one shifted k-point, with the ions' part from the harmonic modes at Γ. One soft mode can dominate that part in a cell.", "known_error": "These weren't checked against measurements, and defect levels in a quenched cell's gap can inflate them. In 99 chalcogenide cells the electronic constant was a median 6% above that of a method in VASP, and the static one 9%. In this cell, the program warned that the k-points may be too few for this response.", "electronic_dielectric_constant": 8.5, "static_dielectric_constant": 14.3, "mean_born_charges_e": {"Sb": 2.72, "Se": -0.57}}, "run_times": ["r²SCAN+rVV10 relaxation, perturbation theory with a field and Allen–Feldman sums in our DFT code (104 atoms): 8,526 s on 16 vCPUs (Intel Xeon)."]}